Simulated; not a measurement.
{"formula": "Rb3AuO", "space_group": "Pm-3m", "property": "phonon spectrum", "method": {"name": "harmonic phonons by finite displacements in r²SCAN+rVV10", "program": "Our DFT code for the forces and phonopy 4.13 for the interpolation, with our own scripts for the force constants and sums", "known_error": "In our tests of r²SCAN, 11 of 136 crystals with a measured structure had an imaginary mode, and in 7 crystals whose lowest mode was at 20i to 73i cm⁻¹, VASP's lay within 9 cm⁻¹ of it."}, "notes": ["The force constants are from frozen waves at 5 distinct wavevectors, on a superlattice that is at least 15 Å across. The softest waves were calculated again with more k-points.", "The band gap in r²SCAN+rVV10 is too small for Born charges, so the LO–TO splitting is left out near Γ, and the top of each band of modes may be too low. So may the highest frequency, and any gap between the bands may be too wide or not be real.", "The zone's boundary is listed only where a wave doubles the cell.", "The dispersion's lines are in the reciprocal axes of the conventional cell, and run from Γ up to the wave that doubles the primitive cell. A point with * is interpolated, which is least sure for the lowest branches, and can make a real mode imaginary. Without the LO–TO splitting, its longitudinal modes may be too low at ζ = 0, and any interpolated point is less sure.", "A negative frequency is an imaginary one.", "The values leave out spin–orbit coupling.", "The remaining notes are on the crystal's structure and ground state.", "A real form can lie above another if it is made at high pressure or temperature. DFT can also misrank two forms, as r²SCAN puts rutile above anatase, and hcp Co above bcc.", "The ground state's two gaps alone don't show whether spin–orbit coupling has inverted the bands."], "caution": "Some of these results are doubtful; see the notes after them.", "values": {"has_imaginary_modes": true, "most_imaginary_frequency_cm-1": -20, "most_imaginary_at": "R", "highest_frequency_cm-1": 298, "optical_frequencies_at_gamma_cm-1": [25, 25, 25, 37, 37, 37, 61, 61, 61, 201, 201, 201], "frequencies_at_zone_boundary_cm-1": {"R": [-20, -20, -20, 31, 31, 31, 61, 61, 61, 93, 93, 144, 291, 291, 291], "M": [-19, 30, 31, 31, 38, 38, 42, 42, 67, 72, 93, 135, 211, 283, 283], "X": [26, 26, 27, 27, 33, 35, 39, 39, 66, 68, 68, 117, 206, 206, 298]}, "dispersion_cm-1": {"(ζ, 0, 0)": {"ζ = 0": [0, 0, 0, 25, 25, 25, 37, 37, 37, 61, 61, 61, 201, 201, 201], "ζ = 1/8*": [10, 10, 19, 26, 26, 26, 37, 37, 42, 63, 63, 81, 203, 203, 216], "ζ = 1/4*": [17, 17, 29, 29, 29, 30, 37, 37, 52, 66, 66, 104, 206, 206, 252], "ζ = 3/8*": [22, 22, 29, 29, 32, 33, 38, 38, 62, 67, 67, 115, 207, 207, 285], "ζ = 1/2": [26, 26, 27, 27, 33, 35, 39, 39, 66, 68, 68, 117, 206, 206, 298]}, "(ζ, ζ, 0)": {"ζ = 0": [0, 0, 0, 25, 25, 25, 37, 37, 37, 61, 61, 61, 201, 201, 201], "ζ = 1/8*": [13, 16, 22, 25, 28, 30, 37, 37, 45, 65, 80, 84, 205, 213, 222], "ζ = 1/4*": [15, 22, 29, 29, 33, 37, 37, 38, 61, 69, 95, 110, 210, 243, 260], "ζ = 3/8*": [-12, 28, 31, 31, 37, 37, 40, 41, 69, 70, 95, 128, 211, 272, 280], "ζ = 1/2": [-19, 30, 31, 31, 38, 38, 42, 42, 67, 72, 93, 135, 211, 283, 283]}, "(ζ, ζ, ζ)": {"ζ = 0": [0, 0, 0, 25, 25, 25, 37, 37, 37, 61, 61, 61, 201, 201, 201], "ζ = 1/8*": [17, 17, 22, 25, 31, 31, 38, 38, 48, 80, 80, 86, 214, 214, 228], "ζ = 1/4": [12, 19, 19, 31, 31, 31, 48, 48, 64, 95, 95, 114, 246, 246, 270], "ζ = 3/8*": [-16, -9, -9, 31, 31, 31, 57, 57, 64, 94, 94, 135, 277, 277, 289], "ζ = 1/2": [-20, -20, -20, 31, 31, 31, 61, 61, 61, 93, 93, 144, 291, 291, 291]}}, "density_of_states": {"bin_width_cm-1": 20, "percent_of_modes": [6, 34, 11, 10, 9, 3, 3, 0, 0, 0, 5, 4, 2, 4, 5], "percent_imaginary": 3.3}, "mean_frequency_cm-1": null, "zero_point_energy_meV_per_atom": null, "vibrational_entropy_J_per_K_mol_atoms": null, "isochoric_heat_capacity_J_per_K_mol_atoms": null}, "structure": {"cell": {"a": 5.45}, "sites": [["Rb", "3c", 0, 0.5, 0.5], ["Au", "1a", 0, 0, 0], ["O", "1b", 0.5, 0.5, 0.5]], "relaxed_in": "r²SCAN+rVV10", "starting_structure": "a measured one from the Crystallography Open Database"}, "ground_state": {"method": "r²SCAN+rVV10", "program": "our DFT code", "energy_above_hull_meV_per_atom": 35, "magnetic_order": "none"}, "notes_on_the_results": {"notes": ["With so small a gap the electrons are smeared by 0.15 eV, as a metal's are, which can put some of them across it.", "There are imaginary modes at 2 of the 5 wavevectors that were calculated. The lowest calculated mode is 20i cm⁻¹ at R. It has 100% of its kinetic energy on Rb. Rb moves furthest. So the crystal would probably distort at 0 K, unless zero-point motion prevents it. Heat can make such a structure stable, which harmonic phonons can't show.", "The sums over the modes don't count as values, since they need every mode to be real. With every imaginary mode, which is 3.3% of all, taken as a real one of the same size, the sums over the zone give a mean frequency of 90 cm⁻¹, a zero-point energy of 16.7 meV per atom, and at 298 K an entropy of 56.9 and a heat capacity of 24.2 J/(K·mol of atoms). The lowest gap in the spectrum runs from 144 to 201 cm⁻¹.", "The remaining notes are on the crystal's structure and ground state.", "Another structure of this formula, one built by analogy with a form of Rb₃OCl, in space group Pnma, lies 27 meV per atom below the crystal.", "In r²SCAN+rVV10, a gap as narrow as this crystal's is often half the real one, or less."]}, "run_times": {"this_property": ["Our DFT code, r²SCAN+rVV10 single point, 2 runs (5 atoms): 13 s (1,024 k-points) and 22 s (3,456 k-points) on 4 vCPUs (AMD EPYC).", "Our DFT code, r²SCAN+rVV10 single point, 16 runs: from 24 s (5 atoms, 1,024 k-points) to 3.0 min (10 atoms, 1,728 k-points) on 16 vCPUs (AMD EPYC), summing to 22 min.", "phonopy, phonon spectrum and thermal properties from given force constants (5 atoms): 1 s on 4 vCPUs (Intel Xeon).", "phonopy, phonon density of states from given force constants (5 atoms): 1 s on 4 vCPUs (Intel Xeon).", "phonopy, phonon dispersion from given force constants (5 atoms): 1 s on 4 vCPUs (Intel Xeon).", "Together these used 6.0 vCPU-hours."]}}